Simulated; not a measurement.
{"molecule": "Zr(iPr)Cl3", "what": "How trichloro(isopropyl)zirconium ionises, takes up an electron and breaks into ions, in the gas", "formula": "C3H7Cl3Zr", "ligands": {"iPr": "isopropyl"}, "about": "Each species is calculated as one molecule in vacuum, in its lowest form found. Molecules are chosen to fill series, and some have never been made.", "series": ["The ions of M(iPr)Cl3, in the gas", "The ions of ZrCl3X, in the gas", "Ions by the loss of iPr from M(iPr)Cl3, in the gas", "Ions by the loss of X from ZrCl3X, in the gas", "Ions by the loss of Cl from M(iPr)Cl3, in the gas", "Ions by the loss of Cl from ZrCl3X, in the gas"], "method": {"program": "PySCF 2.15.1, with density fitting. Our own code converges most of its orbitals, by direct minimisation, moves the atoms, and does some of its sums in a faster order.", "structures": "Relaxed in ωB97X-D3(BJ) and def2-TZVP (def2-SVP on C and H past 12 atoms), with core potentials beyond Kr, and with diffuse s and p functions for an anion. Differences of its forces gave the harmonic vibrations. Hirshfeld's charges and spins rest on spherical, spin-restricted Hartree–Fock atoms in their ground configurations, with fractional fillings.", "search": "A neutral's shapes, conformers and spins were searched with the learned potential OrbMol-v2, and then with DFT. Each ion was relaxed in its likely spins, first in def2-SVP, from the neutral's structure, from forms that the potential proposed and, with up to 8 atoms, from stretched and bent ones. It's the lowest form that any start reached, even if its bonds changed. Other isomers weren't searched for, and may lie lower.", "energies": "Differences of single points on those structures, with all electrons and scalar relativity (X2C), in x2c-TZVPPall with diffuse s, p and d functions (on H, x2c-TZVPall with a diffuse s). Each electronic state is the lowest found in ωB97X-D3(BJ), and the other methods start from it. Open shells are unrestricted, and so is a singlet where that was found to lower it. The main method is ωB97M-V, whose VV10 term is added after convergence, and B2GP-PLYP is a double hybrid. Each species has the spin that is lowest in ωB97M-V, unless all three other functionals put another lower. PBE0, and r²SCAN more so, tend to spread a hole or an extra electron too widely, which makes such ions too stable. An anion counts only if it holds its electron, in ωB97M-V and at its own structure, since the energy of one that doesn't depends on the basis.", "CCSD(T)": "On BHandHLYP's determinant of the same state, in x2c-QZVPPall with diffuse s to f functions (on H, x2c-TZVPPall with diffuse s and p). The empty orbitals are cut to the natural ones with fillings over about 10⁻⁴, and MP2 adds the rest. The valence is correlated, with the outer core of groups 1 to 12 and the filled d shell of groups 13 and 14. It isn't extrapolated to a complete basis.", "shared_terms": "Every method's value includes the same spin–orbit shift, from two-component X2C with Boettger's screening, in a split-valence basis, with 30% exact and 70% non-collinear Slater exchange, whose spin part is scaled where a transition metal's spin would otherwise change. In tests that scaling itself lowered a state by up to 0.14 eV (2% of an ionisation energy), and which states had it isn't recorded. The shift can also miss much of a degenerate level's lowering, which matters most in small radicals of heavy metals. Adiabatic values and thresholds are for 0 K, with the same unscaled zero-point energies. Vertical ones have none. An affinity is positive where the anion lies below the neutral.", "neutrals_whose_search_was_refined_in_PBE0-D3(BJ)_in_dft": ["Zr(iPr)Cl3", "ZrCl3", "iPr"]}, "checks_against_measurements": ["On 24 measured vertical ionisation energies of transition metals' compounds (d⁰ and d¹⁰ halides and oxides, metallocenes and two carbonyls), ωB97M-V is off by a mean of 0.22 eV (2.3%), which passes the limit of 5% that was set beforehand, as do its trends. It had no case like this one, so this counts as unchecked.", "On 23 measured adiabatic ionisation energies of transition metals' compounds (small oxides, carbonyls, Cp compounds and three monofluorides), ωB97M-V is off by a mean of 0.22 eV (2.9%), which passes the limit of 5% that was set beforehand, as do its trends. It had no case like this one, so this counts as unchecked.", "On 36 measured adiabatic electron affinities of transition metals' compounds (mostly oxides and carbonyls, with only two halides), ωB97M-V is off by a mean of 0.20 eV (9.8%), which passes the limit of 12% that was set beforehand, as do its trends. It had no case like this one, so this counts as unchecked.", "On 14 measured vertical detachment energies (two thirds of them of metal halides' closed-shell anions), ωB97M-V is off by a mean of 0.13 eV (2.7%), but that is too few to judge. It gave no value for 1 more. Its mean signed error is -2.0%, and its largest is 0.22 eV. Its differences between related molecules are 17% off, and 5 of the 5 that are clearly not zero have the right sign. The other methods' mean errors are PBE0-D3(BJ) 11.1% on 14, r²SCAN-D4 15.0% on 14, B2GP-PLYP-D3(BJ) 5.4% on 14, CCSD(T) 1.2% on 14.", "On 16 measured thresholds of dissociative ionisation (of halomethanes, three hydrides and three carbonyls), ωB97M-V is off by a mean of 0.25 eV (2.1%), which passes the limit of 3% that was set beforehand, as do its trends. It had no case like this one, so this counts as unchecked.", "Vertical affinities and the other thresholds have no check of their own."], "check_of_the_search": "120 of these molecules, of up to 25 atoms, were drawn at random and calculated again from other starts, with twice the search. Of 63 main-group ones, 59 kept their ionisation energies and adiabatic affinity within 0.05 eV (about 0.5% of an ionisation energy), and in 1 a value changed by over 0.2 eV or only one search found the ion. Of 57 with a transition metal, 54 kept their ionisation energies and adiabatic affinity within 0.05 eV (about 0.5% of an ionisation energy), and in none a value changed by over 0.2 eV or only one search found the ion.", "check_in_a_second_code": "Psi4 1.11 repeated ωB97M-V's single points for 56 small molecules drawn at random, from its own first guess and with no search for the electronic state. Of 99 adiabatic ionisation energies and affinities, 88 agree within 0.02 eV (about 0.2% of an ionisation energy, or 1% of an affinity), and 9 differ by over 0.1 eV. In 8 of those Psi4's total energies are the higher, as they would be if it stopped in a higher state. The median difference is 0.3 meV. ", "doubts": ["Some of these results are doubtful; see the notes after them."], "ionisation": {"vertical_ionisation_energy": {"eV": {"ωB97M-V": 9.29, "PBE0-D3(BJ)": 9.12, "r²SCAN-D4": 8.95, "B2GP-PLYP-D3(BJ)": 9.24, "CCSD(T)": 9.34}, "agreement": "They agree on its sign, and span 0.39 eV (4% of ωB97M-V's).", "of_which_eV": {"spin–orbit": 0.0}}, "adiabatic_ionisation_energy": {"eV": {"ωB97M-V": 8.49, "PBE0-D3(BJ)": 8.34, "r²SCAN-D4": 8.21, "B2GP-PLYP-D3(BJ)": 8.46, "CCSD(T)": 8.58}, "agreement": "They agree on its sign, and span 0.37 eV (4% of ωB97M-V's).", "of_which_eV": {"zero-point": -0.03, "spin–orbit": 0.0}}, "the_ion's_relaxation_from_the_neutral's_structure_in_ωB97M-V_eV": -0.77, "the_orbital_that_is_emptied_in_ωB97M-V": {"percent_on": {"C 2p": 55, "Zr 4d": 19, "H 1s": 15}, "rms_radius_Å": 1.7, "without_that_electron_it_is_a": "doublet"}}, "attachment": {"vertical_electron_affinity": {"eV": {"ωB97M-V": 0.67, "PBE0-D3(BJ)": 0.64, "r²SCAN-D4": 0.56, "B2GP-PLYP-D3(BJ)": 0.51, "CCSD(T)": 0.55}, "agreement": "They agree on its sign, and span 0.16 eV (24% of ωB97M-V's).", "of_which_eV": {"spin–orbit": 0.01}}, "adiabatic_electron_affinity": {"eV": {"ωB97M-V": 1.24, "PBE0-D3(BJ)": 1.15, "r²SCAN-D4": 1.12, "B2GP-PLYP-D3(BJ)": 1.09, "CCSD(T)": 1.15}, "agreement": "They agree on its sign, and span 0.15 eV (12% of ωB97M-V's).", "of_which_eV": {"zero-point": 0.03, "spin–orbit": 0.0}}, "anion's_vertical_detachment_energy": {"eV": {"ωB97M-V": 1.8, "PBE0-D3(BJ)": 1.73, "r²SCAN-D4": 1.65, "B2GP-PLYP-D3(BJ)": 1.65, "CCSD(T)": 1.71}, "agreement": "They agree on its sign, and span 0.15 eV (8% of ωB97M-V's).", "of_which_eV": {"spin–orbit": 0.0}}, "the_ion's_relaxation_from_the_neutral's_structure_in_ωB97M-V_eV": -0.54, "the_extra_electron's_orbital_in_the_relaxed_anion_in_ωB97M-V": {"percent_on": {"Zr 4d": 76, "Cl 3p": 9, "Zr 5s": 8, "beyond the free atoms' filled and partly filled shells": 6}, "rms_radius_Å": 1.6, "without_that_electron_it_is_a": "singlet"}}, "breaking": {"a_threshold_is": "The least energy that an electron has to bring, for two parts at rest in their lowest forms. An ion can appear later than that, since no barrier or rate of breaking is calculated, and attachment happens only at the molecule's resonances, which aren't calculated either. A negative threshold means that the step gives out energy. To break a bond into neutrals or an ion pair, an electron usually has to excite the molecule first, which can take several eV more than the energy given. Only the breaks that are listed were calculated, and another, such as one within a ligand or the loss of H2 or HX, may need less.", "breaks": [{"parts": [{"species": "ZrCl3", "name": "zirconium trichloride", "spins": {"ZrCl3": "doublet", "ZrCl3⁺": "singlet", "ZrCl3⁻": "singlet"}, "in_ωB97M-V_eV": {"adiabatic ionisation energy": 7.89, "adiabatic electron affinity": 1.42}}, {"species": "iPr", "name": "isopropyl radical", "spins": {"iPr": "doublet", "iPr⁺": "singlet", "iPr⁻": "singlet"}, "in_ωB97M-V_eV": {"adiabatic ionisation energy": 7.24, "adiabatic electron affinity": -0.29}}], "thresholds": [{"bond dissociation energy at 0 K": "Zr(iPr)Cl3 → ZrCl3 + iPr", "eV": {"ωB97M-V": 2.65, "PBE0-D3(BJ)": 2.6, "r²SCAN-D4": 2.49, "B2GP-PLYP-D3(BJ)": 2.75, "CCSD(T)": 2.75}, "agreement": "They agree on its sign, and span 0.26 eV (10% of ωB97M-V's).", "of_which_eV": {"zero-point": -0.11, "spin–orbit": 0.0}}, {"dissociative ionisation": "e⁻ + Zr(iPr)Cl3 → ZrCl3⁺ + iPr + 2 e⁻", "eV": {"ωB97M-V": 10.54, "PBE0-D3(BJ)": 10.41, "r²SCAN-D4": 10.26, "B2GP-PLYP-D3(BJ)": 10.57, "CCSD(T)": 10.63}, "agreement": "They agree on its sign, and span 0.37 eV (4% of ωB97M-V's).", "of_which_eV": {"zero-point": -0.09, "spin–orbit": 0.0}, "dissociation_energy_of_Zr(iPr)Cl3⁺_into_these_in_ωB97M-V_eV": 2.05}, {"dissociative ionisation": "e⁻ + Zr(iPr)Cl3 → ZrCl3 + iPr⁺ + 2 e⁻", "eV": {"ωB97M-V": 9.89, "PBE0-D3(BJ)": 9.97, "r²SCAN-D4": 9.91, "B2GP-PLYP-D3(BJ)": 10.08, "CCSD(T)": 10.16}, "agreement": "They agree on its sign, and span 0.27 eV (3% of ωB97M-V's).", "of_which_eV": {"zero-point": -0.1, "spin–orbit": 0.0}, "dissociation_energy_of_Zr(iPr)Cl3⁺_into_these_in_ωB97M-V_eV": 1.4}, {"dissociative attachment": "e⁻ + Zr(iPr)Cl3 → ZrCl3⁻ + iPr", "eV": {"ωB97M-V": 1.23, "PBE0-D3(BJ)": 1.31, "r²SCAN-D4": 1.21, "B2GP-PLYP-D3(BJ)": 1.45, "CCSD(T)": 1.3}, "agreement": "They agree on its sign, and span 0.24 eV (20% of ωB97M-V's).", "of_which_eV": {"zero-point": -0.13, "spin–orbit": 0.0}, "dissociation_energy_of_Zr(iPr)Cl3⁻_into_these_in_ωB97M-V_eV": 2.47}, {"dissociative attachment": "e⁻ + Zr(iPr)Cl3 → ZrCl3 + iPr⁻", "eV": {"ωB97M-V": 2.94, "PBE0-D3(BJ)": 3.0, "r²SCAN-D4": 2.91, "B2GP-PLYP-D3(BJ)": 3.09, "CCSD(T)": 2.98}, "agreement": "They agree on its sign, and span 0.18 eV (6% of ωB97M-V's).", "of_which_eV": {"zero-point": -0.16, "spin–orbit": 0.0}, "dissociation_energy_of_Zr(iPr)Cl3⁻_into_these_in_ωB97M-V_eV": 4.18}, {"ion pair": "e⁻ + Zr(iPr)Cl3 → ZrCl3⁻ + iPr⁺ + e⁻", "eV": {"ωB97M-V": 8.47, "PBE0-D3(BJ)": 8.68, "r²SCAN-D4": 8.63, "B2GP-PLYP-D3(BJ)": 8.78, "CCSD(T)": 8.71}, "agreement": "They agree on its sign, and span 0.31 eV (4% of ωB97M-V's).", "of_which_eV": {"zero-point": -0.12, "spin–orbit": 0.0}}]}, {"parts": [{"species": "Zr(iPr)Cl2", "name": "dichloro(isopropyl)zirconium", "spins": {"Zr(iPr)Cl2": "doublet", "Zr(iPr)Cl2⁺": "singlet", "Zr(iPr)Cl2⁻": "singlet"}, "in_ωB97M-V_eV": {"adiabatic ionisation energy": 6.57, "adiabatic electron affinity, to Zr(iPr)Cl2⁻ (rearranged)": 0.9}, "notes": ["Zr(iPr)Cl2 has 2 further Zr–H contacts at a bonding distance (2.34, 2.35 Å).", "Zr(iPr)Cl2⁻ has 2 stretched or broken Zr–H bonds (3.25, 3.30 Å).", "In the search's def2-SVP, the lowest form with the neutral's bonds is a triplet 0.2 eV higher, which may not be a minimum."]}, {"species": "Cl", "name": "chlorine atom", "spins": {"Cl": "doublet", "Cl⁺": "triplet", "Cl⁻": "singlet"}, "in_ωB97M-V_eV": {"adiabatic ionisation energy": 12.99, "adiabatic electron affinity": 3.59}}], "thresholds": [{"bond dissociation energy at 0 K": "Zr(iPr)Cl3 → Zr(iPr)Cl2 + Cl", "eV": {"ωB97M-V": 5.03, "PBE0-D3(BJ)": 5.02, "r²SCAN-D4": 5.06, "B2GP-PLYP-D3(BJ)": 5.13, "CCSD(T)": 5.07}, "agreement": "They agree on its sign, and span 0.11 eV (2% of ωB97M-V's).", "of_which_eV": {"zero-point": -0.04, "spin–orbit": -0.04}}, {"dissociative ionisation": "e⁻ + Zr(iPr)Cl3 → Zr(iPr)Cl2⁺ + Cl + 2 e⁻", "eV": {"ωB97M-V": 11.6, "PBE0-D3(BJ)": 11.52, "r²SCAN-D4": 11.6, "B2GP-PLYP-D3(BJ)": 11.64, "CCSD(T)": 11.66}, "agreement": "They agree on its sign, and span 0.14 eV (1% of ωB97M-V's).", "of_which_eV": {"zero-point": -0.04, "spin–orbit": -0.04}, "dissociation_energy_of_Zr(iPr)Cl3⁺_into_these_in_ωB97M-V_eV": 3.11}, {"dissociative ionisation": "e⁻ + Zr(iPr)Cl3 → Zr(iPr)Cl2 + Cl⁺ + 2 e⁻", "eV": {"ωB97M-V": 18.02, "PBE0-D3(BJ)": 17.99, "r²SCAN-D4": 18.09, "B2GP-PLYP-D3(BJ)": 18.02, "CCSD(T)": 17.97}, "agreement": "They agree on its sign, and span 0.12 eV (1% of ωB97M-V's).", "of_which_eV": {"zero-point": -0.04, "spin–orbit": -0.01}, "dissociation_energy_of_Zr(iPr)Cl3⁺_into_these_in_ωB97M-V_eV": 9.53}, {"dissociative attachment": "e⁻ + Zr(iPr)Cl3 → Zr(iPr)Cl2⁻ (rearranged) + Cl", "eV": {"ωB97M-V": 4.13, "PBE0-D3(BJ)": 4.2, "r²SCAN-D4": 4.23, "B2GP-PLYP-D3(BJ)": 4.29, "CCSD(T)": 4.11}, "agreement": "They agree on its sign, and span 0.18 eV (4% of ωB97M-V's).", "of_which_eV": {"zero-point": -0.08, "spin–orbit": -0.04}, "dissociation_energy_of_Zr(iPr)Cl3⁻_into_these_in_ωB97M-V_eV": 5.37}, {"dissociative attachment": "e⁻ + Zr(iPr)Cl3 → Zr(iPr)Cl2 + Cl⁻", "eV": {"ωB97M-V": 1.45, "PBE0-D3(BJ)": 1.5, "r²SCAN-D4": 1.49, "B2GP-PLYP-D3(BJ)": 1.62, "CCSD(T)": 1.54}, "agreement": "They agree on its sign, and span 0.17 eV (12% of ωB97M-V's).", "of_which_eV": {"zero-point": -0.04, "spin–orbit": 0.0}, "dissociation_energy_of_Zr(iPr)Cl3⁻_into_these_in_ωB97M-V_eV": 2.69}, {"ion pair": "e⁻ + Zr(iPr)Cl3 → Zr(iPr)Cl2⁺ + Cl⁻ + e⁻", "eV": {"ωB97M-V": 8.01, "PBE0-D3(BJ)": 8.0, "r²SCAN-D4": 8.03, "B2GP-PLYP-D3(BJ)": 8.14, "CCSD(T)": 8.14}, "agreement": "They agree on its sign, and span 0.14 eV (2% of ωB97M-V's).", "of_which_eV": {"zero-point": -0.04, "spin–orbit": 0.0}}]}], "notes": ["In ωB97M-V the lowest dissociative ionisation here is e⁻ + Zr(iPr)Cl3 → ZrCl3 + iPr⁺ + 2 e⁻, at 9.89 eV. It's the lowest in the other methods too.", "In ωB97M-V the lowest dissociative attachment here is e⁻ + Zr(iPr)Cl3 → ZrCl3⁻ + iPr, at 1.23 eV. It's the lowest in the other methods too."]}, "structures": [{"species": "Zr(iPr)Cl3", "spin": "singlet", "in_ωB97X-D3(BJ)": {"parts": [{"part": "Zr", "count": 1, "Hirshfeld_charge_e": 0.63}, {"part": "iPr", "count": 1, "distances_Å": {"Zr–C": 2.162}, "Hirshfeld_charge_e": -0.06}, {"part": "Cl", "count": 3, "distances_Å": {"Zr–Cl": 2.333}, "Hirshfeld_charge_e": -0.19}], "angles_degrees": {"C–Zr–Cl": [105], "Cl–Zr–Cl": [113, 114]}, "zero_point_energy_eV": 2.612, "atoms_Å": "Zr 0.000 0.000 0.000; C 1.571 -0.671 -2.506; C 0.735 -1.416 -1.458; C 1.519 -2.517 -0.731; H 1.962 -1.368 -3.269; H 2.445 -0.176 -2.048; H 0.987 0.099 -3.036; H -0.168 -1.849 -1.934; H 0.898 -3.059 0.000; H 1.909 -3.263 -1.447; H 2.391 -2.104 -0.194; Cl -1.321 -1.259 1.453; Cl -1.237 1.554 -1.223; Cl 1.924 0.889 0.981"}}, {"species": "Zr(iPr)Cl3⁺", "spin": "doublet", "⟨S²⟩_in_ωB97M-V": 0.75, "starts_relaxed": {"by the learned potential": 20, "by DFT": 3}, "in_ωB97X-D3(BJ)": {"parts": [{"part": "Zr", "count": 1, "Hirshfeld_charge_e": 0.68, "Hirshfeld_spin": 0.17}, {"part": "iPr", "count": 1, "distances_Å": {"Zr–C": 2.406}, "Hirshfeld_charge_e": 0.56, "Hirshfeld_spin": 0.79}, {"part": "Cl", "count": 2, "distances_Å": {"Zr–Cl": 2.276}, "Hirshfeld_charge_e": -0.08, "Hirshfeld_spin": 0.0}, {"part": "Cl", "count": 1, "distances_Å": {"Zr–Cl": 2.288}, "Hirshfeld_charge_e": -0.09, "Hirshfeld_spin": 0.04}], "angles_degrees": {"C–Zr–Cl": [104, 105, 116], "Cl–Zr–Cl": [109, 111]}, "zero_point_energy_eV": 2.585, "atoms_Å": "Zr 0.000 0.000 0.000; C 0.768 -0.688 -2.576; C -0.017 -1.656 -1.745; C 0.681 -2.561 -0.774; H 1.429 -1.274 -3.248; H 1.500 -0.064 -2.012; H 0.137 -0.039 -3.197; H -1.019 -1.942 -2.090; H -0.008 -3.183 -0.189; H 1.351 -3.230 -1.352; H 1.398 -2.054 -0.086; Cl -1.232 -0.912 1.682; Cl -1.141 1.753 -0.897; Cl 2.065 0.643 0.746"}}, {"species": "Zr(iPr)Cl3⁻", "spin": "doublet", "⟨S²⟩_in_ωB97M-V": 0.75, "starts_relaxed": {"by the learned potential": 20, "by DFT": 3}, "in_ωB97X-D3(BJ)": {"parts": [{"part": "Zr", "count": 1, "Hirshfeld_charge_e": 0.38, "Hirshfeld_spin": 0.84}, {"part": "iPr", "count": 1, "distances_Å": {"Zr–C": 2.255}, "Hirshfeld_charge_e": -0.35, "Hirshfeld_spin": 0.05}, {"part": "Cl", "count": 2, "distances_Å": {"Zr–Cl": 2.444}, "Hirshfeld_charge_e": -0.36, "Hirshfeld_spin": 0.04}, {"part": "Cl", "count": 1, "distances_Å": {"Zr–Cl": 2.44}, "Hirshfeld_charge_e": -0.33, "Hirshfeld_spin": 0.04}], "angles_degrees": {"C–Zr–Cl": [95, 96, 124], "Cl–Zr–Cl": [105, 135]}, "zero_point_energy_eV": 2.577, "atoms_Å": "Zr 0.000 0.000 0.000; C -0.913 0.902 -2.926; C -1.384 1.001 -1.472; C -2.821 0.487 -1.312; H -0.887 -0.149 -3.262; H 0.107 1.307 -3.055; H -1.576 1.451 -3.629; H -1.358 2.067 -1.161; H -3.180 0.589 -0.272; H -3.543 1.028 -1.960; H -2.890 -0.583 -1.580; Cl 2.406 0.414 0.106; Cl -0.210 -2.219 -0.993; Cl -0.923 1.086 1.985"}}], "notes_on_the_results": {"doubts": ["The methods disagree on the spin of ZrCl3⁻: the triplet is lower in PBE0-D3(BJ), by up to 0.02 eV. The relaxed ZrCl3⁻ is taken as the singlet in every method.", "In the reference determinant of B2GP-PLYP-D3(BJ), ZrCl3⁻ is a mixture of spins (⟨S²⟩ is 0.62, against 0.00 for a pure singlet), which makes B2GP-PLYP-D3(BJ) less sure.", "The methods disagree on the spin of Zr(iPr)Cl2⁻: the triplet is lower in PBE0-D3(BJ), by up to 0.02 eV. The relaxed Zr(iPr)Cl2⁻ is taken as the singlet in every method.", "In ωB97M-V, Zr(iPr)Cl2⁻ is a mixture of spins (⟨S²⟩ is 0.24, against 0.00 for a pure singlet), and no energy is corrected for that."]}, "run_times": ["ωB97X-D3(BJ) relaxations of a neutral species, with its vibrations, and its single points in four functionals and with spin–orbit coupling, and its ions at that structure, its Hartree–Fock orbitals and its dipole in small fields, in PySCF, 2 runs (13 to 14 atoms): 839 to 968 s each on 8 vCPUs (AMD EPYC).", "CCSD(T) in a quadruple-zeta basis, in PySCF, 6 runs (14 atoms): 1,002 to 10,428 s each on 32 vCPUs (AMD EPYC, Intel Xeon).", "search over the ions' shapes, conformers and spins, with the learned potential OrbMol-v2, 4 runs (4 to 14 atoms): 20 to 55 s each on 4 vCPUs (AMD EPYC).", "ωB97X-D3(BJ) relaxations of a cation, with its vibrations, and its single points in four functionals and with spin–orbit coupling, in PySCF, 2 runs (13 to 14 atoms): 478 to 1,199 s each on 8 vCPUs (AMD EPYC, Intel Xeon).", "ωB97X-D3(BJ) relaxations of an anion, with its vibrations, and its single points in four functionals and with spin–orbit coupling, in PySCF, 2 runs (13 to 14 atoms): 1,444 to 1,474 s each on 8 vCPUs (Intel Xeon).", "ωB97X-D3(BJ) relaxations of a neutral species, with its vibrations, and its single points in four functionals and with spin–orbit coupling, and its ions at that structure, its Hartree–Fock orbitals and its dipole in small fields, in PySCF, 3 runs (1 to 10 atoms): 20 to 479 s each on 4 vCPUs (AMD EPYC).", "CCSD(T) in a quadruple-zeta basis, in PySCF, 12 runs (4 to 13 atoms): 79 to 7,808 s each on 16 vCPUs (AMD EPYC, Intel Xeon).", "ωB97X-D3(BJ) relaxations of a cation, with its vibrations, and its single points in four functionals and with spin–orbit coupling, in PySCF, 3 runs (1 to 10 atoms): 14 to 255 s each on 4 vCPUs (AMD EPYC).", "ωB97X-D3(BJ) relaxations of an anion, with its vibrations, and its single points in four functionals and with spin–orbit coupling, in PySCF, 3 runs (1 to 10 atoms): 13 to 1,141 s each on 4 vCPUs (AMD EPYC).", "CCSD(T) in a quadruple-zeta basis, in PySCF, 6 runs (1 to 10 atoms): 6 to 134 s each on 4 vCPUs (AMD EPYC).", "search over shapes, conformers and spins, with the learned potential OrbMol-v2 (13 atoms): 31 s on 4 vCPUs (Intel Xeon)."]}